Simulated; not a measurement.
{"formula": "CaBiO2Cl", "space_group": "P2_1/m", "property": "barrier to an ion's migration", "of": {"ion": "Cl", "charge": -1, "mechanism": "vacancy", "path": "the easiest that leads in all three directions"}, "method": {"name": "r²SCAN in a supercell, on paths from nudged elastic bands in the learned potential PET-MAD", "program": "The DFT code, with UPET 0.3.1 and ASE 3.30 for the paths", "known_error": "For halide vacancies in seven simple salts in our tests, plain r²SCAN missed measured barriers by about 0.15 eV on average, and made the fluorides' too low; the highest of those barriers is about 1.0 eV."}, "notes": ["The barrier is the least energy, above the lowest form of one isolated vacancy, at which the hops that were found join into one network in three directions. The energy to make the vacancy, its binding to other defects, and zero-point motion are left out.", "The supercell has 60 atoms and repeats every 8.7 Å, with the crystal's lattice held. The vacancy is made by removing Cl⁻, against a uniform background charge, so no polaron goes with it.", "The potential's own figures and the size corrections come from structures that the learned potential PET-MAD relaxed and DFT didn't. The potential was trained on r²SCAN, and has no notion of charge.", "Each energy has its own size correction, for the strain between the defect and its periodic copies, which the potential finds in a cell of 240 atoms. By a sum over point charges, the charge's interaction with its copies makes the barrier too high by about 0.4 eV divided by the static permittivity, which wasn't calculated.", "The search follows a limited number of forms and hops, and can miss a lower path.", "Fixed settings of the search for hops, unless a run says otherwise: BFGS relaxes the defect's forms to 0.015 eV/Å or for 150 steps, whichever comes first. Each hop is first relaxed halfway along, in up to 5 of the roomiest ways past the atoms in between. Only hops that may bear on a barrier, and a few more, get a band, by one of those ways. Another way gets one only if its middle lies below that band's top, so a lower way can be missed. A band starts with 5 to 9 images between its ends, and has springs of 1 eV/Å² and the improved tangent. FIRE moves it to 0.3 eV/Å or for 25 steps, and then, with its top image climbing and looser limits for the others, to 0.04 eV/Å or for 80 steps. A band that passes a resting place is split there. A top image that hasn't settled is then moved on its own, by BFGS. A hop is given up if its ends relax to other places, if over 0.12 eV/Å is left on its top image, or if an atom jumps over 2.2 Å between images. In a larger cell BFGS relaxes each form and saddle to 0.01 eV/Å or for 110 steps, with a saddle kept from moving along its unstable mode, or along its band if none is found. It counts as lost there if its fastest atom's distance to one of its 4 nearest neighbours changes by over 0.3 Å. Any band still running 120 minutes into the search is stopped, and so is any relaxation at 180 minutes.", "Fixed settings of the denser bands in PET-MAD: up to 12 hops that still have no saddle, and may decide the easiest path or the barrier that was asked for, get such bands from two starts, and keep the lower. Those have 7 to 35 images between their ends, whatever number the run has set, and springs of 5 eV/Å². FIRE moves them whole for up to 250 steps, and only then do their top images climb, by BFGS. They are given up 220 minutes into the search, and in this potential the search's other two limits on time are 180 minutes longer than usual.", "Fixed settings of DFT's correction of a hop: it takes up to 10 quasi-Newton steps, which start from the potential's force constants and move no atom over 0.2 Å. They end once the next is predicted to change the energy by under 0.02 eV, or 0.06 after the last that is allowed, and that change is added. A saddle whose first forces reach 0.15 eV/Å (rms) is also tested by a step off it, if any step is left.", "The values leave out spin–orbit coupling.", "The remaining notes are on the crystal's structure and ground state.", "With spin–orbit coupling a gap in r²SCAN is usually too narrow, so it needn't be nearer the real one than the gap without."], "caution": "Some of these results are doubtful; see the notes after them.", "values": {"barrier_in_all_three_directions_eV": 4.76, "hops_calculated_in_DFT": [{"between": "two Cl sites", "length_Å": 6.01, "saddle_above_the_lowest_form_eV": 4.76}], "neighbours_of_the_moving_ion": {"at_the_limiting_saddle": "2 Ca at 2.50 Å and 2 O at 2.76 Å", "nearest_other_atom_there": "Bi at 3.13 Å", "nearest_Ca_there_had_they_not_moved": "1.73 Å", "nearest_Ca_when_it_is_on_its_lattice_site": "3 at 2.80 to 3.07 Å"}, "size_correction_in_the_barrier_eV": -0.09, "by_the_learned_potential_alone": {"barrier_in_all_three_directions_eV": 4.96, "energies_along_the_limiting_hop_without_size_correction_eV": [0.0, 1.0, 2.46, 3.71, 4.6, 5.05, 4.65, 3.8, 2.53, 0.89, 0.0], "limiting_hop_bows_by_Å": 0.1}}, "structure": {"cell": {"a": 6.432, "b": 4.106, "c": 7.758, "beta": 104.89}, "sites": [["Ca", "2e", 0.1727, 0.25, 0.4219], ["Bi", "2e", 0.1769, 0.25, 0.9076], ["O", "2e", 0.9725, 0.25, 0.098], ["O", "2e", 0.9906, 0.25, 0.6454], ["Cl", "2e", 0.5593, 0.25, 0.3187]], "relaxed_in": "r²SCAN", "starting_structure": "a calculated one from the Materials Project"}, "ground_state": {"method": "r²SCAN", "program": "dft", "energy_above_hull_meV_per_atom": 0, "magnetic_order": "none"}, "notes_on_the_results": {"notes": ["For the vacancy, DFT's energy is that of a structure which the potential relaxed and DFT didn't, since DFT's forces on it were already small. The path also needs 2 other kinds of hop, with lower saddles, which this calculation left to the potential. The search tries no hop longer than 6.2 Å, and the 4.76 eV hop is nearly that long, so it may have missed a lower path.", "On the potential's vacancy and saddle, r²SCAN found forces of 0.08 eV/Å (rms). Relaxing the saddle in r²SCAN moved atoms by up to 0.03 Å. That took 1 step for the saddle.", "Of 4 candidate hops, the potential has a finished band for each. With no correction for the cell's size, it has the limiting hop's top at 5.05 eV. The lowest hops that this calculation left to the potential are one of 4.11 Å along b, with its top at 0.29 eV; one of 3.72 Å, at 0.46 eV; one of 5.23 Å, at 2.17 eV.", "The easiest path, which crosses the crystal along b, takes 0.24 eV, by a calculation that rests partly on structures which only the potential relaxed.", "The potential's own barrier is rough, as any over 3 eV is, since a potential learns few cells that are so squeezed.", "In the supercell the potential has 0.29 eV for the saddle that limits its own easiest path, and on the same structures, with no atom moved, a second potential, PET-OMat, has 0.20 eV.", "The remaining notes are on the crystal's structure and ground state.", "Without spin–orbit coupling, a wide gap in r²SCAN of an oxide of Bi is typically within about 10% of the measured edge of absorption."]}, "run_times": {"this_property": ["The learned potential PET-MAD, relaxations and nudged elastic bands for a vacancy's hops, then single points of the smaller cell in PET-OMat (59 atoms, at least 4 paths, minima and saddles relaxed again with 239 atoms): 2.9 min on 16 vCPUs (Intel Xeon).", "The learned potential PET-MAD, finite-difference Hessian to precondition DFT's steps, 2 runs (59 atoms): 34 to 53 s each on 4 vCPUs (AMD EPYC).", "r²SCAN single point, 3 runs (59 atoms, 1 k-point, charged cell): 39 to 43 s each on 4 vCPUs (Intel Xeon), summing to 2.0 min.", "Together these used 60 vCPU-minutes."]}}